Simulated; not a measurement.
{"formula": "SrTeO3·H2O", "space_group": "P2_1/c", "property": "band gap", "method": {"name": "HSE06, without phonons or spin–orbit coupling, but for the values that name the coupling", "program": "dft"}, "notes": ["The change that spin–orbit coupling makes to the gap is from HSE06 made self-consistent with it."], "structure": {"cell": {"a": 7.647, "b": 7.13, "c": 8.286, "beta": 107.27}, "sites": [["Sr", "4e", 0.1028, 0.143, 0.3361], ["H", "4e", 0.3039, 0.053, 0.709], ["H", "4e", 0.4913, 0.0817, 0.6688], ["Te", "4e", 0.2909, 0.6801, 0.5076], ["O", "4e", 0.0669, 0.6924, 0.9493], ["O", "4e", 0.2002, 0.0187, 0.8571], ["O", "4e", 0.2801, 0.5806, 0.7135], ["O", "4e", 0.357, 0.0832, 0.616]], "relaxed_in": "r²SCAN+rVV10", "starting_structure": "a calculated one from the Materials Project"}, "values": {"band_gap_eV": 5.21, "gap_type": "direct", "valence_top_at": "Γ", "conduction_bottom_at": "Γ", "least_direct_gap_eV": 5.21, "band_gap_with_spin_orbit_eV": 5.18, "least_direct_gap_with_spin_orbit_eV": 5.18}, "ground_state": {"method": "r²SCAN+rVV10", "program": "dft", "energy_above_hull_meV_per_atom": 0, "band_gap_eV": 4.28, "band_gap_with_spin_orbit_eV": 4.26, "magnetic_order": "none"}, "notes_on_the_results": {"on_the_method": {"known_error": "In our tests on crystals other than halides to which it gave 4 to 6 eV, HSE06 missed 14 measured band gaps by 0.4 eV on average, nearly always too narrow, and 28 edges of absorption by as much, either way."}}, "run_times": {"this_property": ["HSE06 single point with band energies (32 atoms, 18 k-points, bands at 6 k-points): 47 s on 16 vCPUs (AMD EPYC).", "HSE06 single point (32 atoms, 12 k-points): 17 s on 16 vCPUs (AMD EPYC).", "HSE06+SOC single point (32 atoms, 12 k-points): 1.8 min on 16 vCPUs (AMD EPYC).", "Together these used 46 vCPU-minutes."]}}